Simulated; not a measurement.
{"formula": "CsNaGeF6", "space_group": "Pbcm", "property": "dielectric response", "method": {"name": "r²SCAN perturbation theory, at 0 K", "program": "dft", "known_error": "In our tests against measurements, in r²SCAN, electronic permittivities of main-group and closed-shell compounds were typically 4% too high (65 crystals), and static ones under 20 were 4% off (85, mostly measured at room temperature)."}, "notes": ["The indices and the reflectance, at normal incidence, hold well below the gap and above the vibrations, and the polarisability is by Clausius and Mossotti's relation. A single permittivity is a mean over directions, and the single index and the reflectance follow from the mean electronic permittivity. The principal indices are listed lowest first, and the birefringence is their spread.", "Tensors have x along a and y in the plane of a and b, and a Born tensor is that of the atom at its site's listed position, with a row for each direction of the field. An element's sites are numbered in the structure's order.", "The listed frequencies are harmonic, at Γ and transverse, with each degenerate set given once. Stability away from Γ wasn't calculated.", "The remaining notes are on the crystal's structure and ground state.", "The gap of a halide in r²SCAN is typically 25 to 35% too narrow, by our tests."], "values": {"static_permittivity": 5.78, "electronic_permittivity": 2.0, "ionic_permittivity": 3.78, "refractive_index": 1.42, "principal_refractive_indices": [1.414, 1.415, 1.418], "birefringence": 0.004, "reflectance_below_the_gap": 0.03, "electronic_polarisability_Å3_per_formula_unit": 8.63, "static_permittivity_tensor": [[5.22, 0, 0], [0, 7.05, 0], [0, 0, 5.07]], "electronic_permittivity_tensor": [[2.0, 0, 0], [0, 2.0, 0], [0, 0, 2.01]], "born_charges_e": [{"site": "Cs", "mean": 1.31, "tensor": [[1.32, 0, 0], [0, 1.3, -0.01], [0, -0.02, 1.33]]}, {"site": "Na", "mean": 1.12, "tensor": [[1.13, -0.03, 0], [-0.05, 1.09, 0], [0, 0, 1.14]]}, {"site": "Ge", "mean": 3.46, "tensor": [[3.55, 0.06, 0], [0.05, 3.48, 0], [0, 0, 3.36]]}, {"site": "F1", "mean": -0.97, "tensor": [[-1.29, -0.12, 0], [-0.11, -0.87, 0], [0, 0, -0.75]]}, {"site": "F2", "mean": -0.99, "tensor": [[-0.91, -0.23, 0], [-0.17, -1.28, 0], [0, 0, -0.79]]}, {"site": "F3", "mean": -1.01, "tensor": [[-0.82, -0.05, 0], [-0.09, -1.4, 0], [0, 0, -0.81]]}, {"site": "F4", "mean": -1.01, "tensor": [[-1.47, -0.23, 0], [-0.27, -0.82, 0], [0, 0, -0.76]]}, {"site": "F5", "mean": -0.96, "tensor": [[-0.76, 0.03, -0.01], [0.03, -0.75, -0.01], [-0.01, -0.01, -1.36]]}], "infrared_active_frequencies_cm-1": [32, 40, 63, 71, 74, 80, 92, 98, 98, 109, 117, 165, 195, 195, 204, 210, 218, 220, 227, 244, 261, 305, 308, 329, 331, 335, 338, 347, 350, 365, 475, 478, 506, 512, 575, 581, 589, 603, 614, 619, 623], "permittivity_that_each_adds": [0.02, 0.69, 0.52, 0.11, 0.62, 0.17, 0.01, 0.02, 0.0, 0.01, 0.04, 0.47, 0.02, 0.04, 0.06, 0.0, 0.0, 0.03, 0.12, 0.02, 0.08, 0.0, 0.0, 0.12, 0.13, 0.03, 0.01, 0.1, 0.0, 0.01, 0.0, 0.0, 0.0, 0.0, 0.09, 0.1, 0.02, 0.09, 0.0, 0.0, 0.0], "other_optical_frequencies_cm-1": [29, 30, 41, 42, 47, 50, 54, 56, 59, 65, 66, 69, 73, 77, 81, 82, 82, 84, 93, 101, 118, 122, 163, 163, 166, 181, 185, 198, 209, 219, 219, 220, 227, 228, 250, 267, 306, 306, 313, 317, 319, 319, 331, 335, 339, 340, 341, 350, 359, 364, 368, 474, 478, 479, 491, 576, 582, 587, 598, 606, 610, 618, 621, 622], "highest_polar_longitudinal_frequency_cm-1": 648}, "structure": {"cell": {"a": 6.487, "b": 10.817, "c": 8.219}, "sites": [["Cs", "4c", 0.1683, 0.25, 0], ["Na", "4d", 0.2973, 0.5696, 0.25], ["Ge", "4d", 0.2705, 0.9221, 0.25], ["F", "4d", -0.0036, 0.4704, 0.25], ["F", "4d", 0.1862, 0.7631, 0.25], ["F", "4d", 0.3538, 0.0824, 0.25], ["F", "4d", 0.4611, 0.3765, 0.25], ["F", "8e", 0.2681, 0.5768, 0.5313]], "relaxed_in": "r²SCAN", "starting_structure": "a calculated one from the Materials Cloud three-dimensional crystals database, as copied in the data set Massive Atomic Diversity"}, "ground_state": {"method": "r²SCAN", "program": "dft", "energy_above_hull_meV_per_atom": 1, "magnetic_order": "none"}, "notes_on_the_results": {"notes": ["Of the 3.78 that the ions add to the mean permittivity, 0.69 comes from the vibration at 40 cm⁻¹ (kinetic energy 50% F, 26% Ge and 17% Cs), 0.62 from that at 74 cm⁻¹ (59% Cs, 26% F and 13% Ge) and 0.52 from that at 63 cm⁻¹ (48% Cs, 32% F and 16% Ge). The polar vibrations' mean frequency, weighted by what each adds and taken over inverse squares, is 70 cm⁻¹.", "The lowest optical vibration's kinetic energy is 61% Cs and 39% F, and the highest one's 92% F.", "The structure's symmetry forbids piezoelectricity."]}, "run_times": {"this_property": ["r²SCAN DFPT Γ-point phonons, permittivity and Born charges with their ground state (36 atoms, 24 k-points, further k-points of its own for the field's response): 80 s on 16 vCPUs (AMD EPYC)."]}}